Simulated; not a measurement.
{"formula": "Tl3SrMn2Cl9", "space_group": "P-3m1", "property": "magnetic ground state among collinear orders", "method": {"name": "r²SCAN+U+rVV10 (U = 1.7 eV on Mn)", "program": "dft", "known_error": "On oxides and halides with a U in our tests, it told rightly whether a magnet has a net moment or is an antiferromagnet in 158 of 184, missed measured ordered moments by 0.3 μB on average, and gave an order to 10 of 11 that really have none. Its competing phases and elements may have used any of our builds. Put on one zero, their energies agreed within 0.13 meV per atom in nine of ten, but about one magnetic run in fifty ended in another state."}, "notes": ["The moments are spins alone, and a site's is that within a sphere whose radius is about 0.4 of its atom's shortest bond.", "The values with spin–orbit coupling rest on a further run, with no atom moved and the spins started along c. All the others leave it out.", "In our tests on five chlorides and bromides, the gap in r²SCAN with a U was up to 1.5 eV too narrow.", "With spin–orbit coupling a gap in r²SCAN+U+rVV10 is usually too narrow, so it needn't be nearer the real one than the gap without."], "caution": "Some of these results are doubtful; see the notes after them.", "values": {"magnetic_order": "antiferromagnetic", "kind_of_order_is_decided_in_this_method": true, "net_moment_μB_per_formula_unit": 0.0, "site_moments_μB": {"Mn": [4.42, -4.42]}, "with_spin_orbit": {"sizes_of_spin_moments_μB": {"Mn": 4.42}}, "without_it_on_the_same_k_points": {"sizes_of_spin_moments_μB": {"Mn": 4.42}}, "list_of_orders": [{"order": "the ground state's order (spins opposed in all of the Mn–Mn pairs at 5.16 Å and all at 7.62 Å)", "energy_meV_per_magnetic_atom": -17.4}, {"order": "spins opposed in all of the Mn–Mn pairs at 5.16 Å and none at 7.62 Å", "energy_meV_per_magnetic_atom": -17.1}, {"order": "spins opposed in 2/3 of the Mn–Mn pairs at 5.16 Å and 1/3 at 7.62 Å", "energy_meV_per_magnetic_atom": -12.4}, {"order": "spins opposed in 2/3 of the Mn–Mn pairs at 5.16 Å and 2/3 at 7.62 Å", "energy_meV_per_magnetic_atom": -12.2}, {"order": "parallel spins", "energy_meV_per_magnetic_atom": 0}]}, "structure": {"cell": {"a": 7.192, "c": 9.427}, "sites": [["Tl", "1a", 0, 0, 0], ["Tl", "2d", "1/3", "2/3", 0.2671], ["Sr", "1b", 0, 0, 0.5], ["Mn", "2d", "1/3", "2/3", 0.8393], ["Cl", "3e", 0.5, 0, 0], ["Cl", "6i", 0.1688, 0.8312, 0.6971]], "relaxed_in": "r²SCAN+U+rVV10 (U = 1.7 eV on Mn)", "starting_structure": "a calculated one from the Alexandria database"}, "ground_state": {"method": "r²SCAN+U+rVV10", "program": "dft", "energy_above_hull_meV_per_atom": 58}, "notes_on_the_results": {"notes": ["By their coarse meshes of k-points, the list's energies can be several meV off.", "Spins are opposed in all of the Mn–Mn pairs at 5.14 Å and in none at 7.19 Å. The spins form alternating (001) layers, 3.0 to 6.4 Å apart. The pairs that Cl bridges at over 140° are Mn–Cl–Mn at 5.14 Å (180°), all opposed.", "This is the lowest state found from eight collinear starts. The list's distances and energies, per Mn, are from rougher runs with fewer k-points, on the structure relaxed from parallel spins. With the two compared states relaxed and with the full k-points, this state lies 17.7 meV per Mn below parallel spins. The list leaves out further states, from −6.7 up."]}}